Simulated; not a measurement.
{"formula": "CaLaAuSi3", "space_group": "Fmmm", "property": "relaxed structure and formation energy", "method": {"name": "r²SCAN", "program": "our DFT code", "known_error": "On alloys and other crystals with few anions or none in our tests, it missed measured formation enthalpies by 0.05 eV per atom and volumes by 1.5% on average. Its competing phases and elements may have used any of our builds. Put on one zero, their energies agreed within 0.13 meV per atom in nine of ten, but about one magnetic run in fifty ended in another state."}, "notes": ["A learned potential took the relaxation's first steps, and DFT finished it. No distortion of lower symmetry was looked for, except any that an order of spins or orbitals brings, so the crystal may be unstable against one.", "The values with spin–orbit coupling rest on a further run, with no atom moved. All the others leave it out. In our tests on six compounds, our DFT code and VASP differed by 0.01 eV per atom on average in the coupling's effect on the formation energy.", "The hull is built from a list of measured and predicted phases of these elements, in the same method. Most of those were relaxed by a learned potential and then loosely by DFT, which in a few left the potential's cell as it was.", "In our tests the cohesive energies of 22 transition metals missed by 0.4 eV per atom on average, and a compound carries its elements' errors in proportion.", "The states at the Fermi level are averaged over about 0.1 eV.", "A label such as Si1 counts that element's sites, in the structure's order.", "The formation energy is relative to fcc Ca, double hcp La, fcc Au and diamond Si."], "values": {"formation_energy_eV_per_atom": -0.761, "energy_above_hull_meV_per_atom": 41, "cohesive_energy_eV_per_atom": 4.67, "band_gap_eV": 0.0, "states_at_fermi_level_per_eV_per_atom": 0.44, "unenhanced_sommerfeld_coefficient_mJ_per_K2_per_mol_of_atoms": 1.04, "density_g_per_cm3": 5.78, "volume_Å3_per_atom": 22.02, "magnetic_order": "none", "formation_energy_with_spin_orbit_eV_per_atom": -0.776, "band_gap_with_spin_orbit_eV": 0.0, "states_at_fermi_level_with_spin_orbit_per_eV_per_atom": 0.44, "dimensions_of_bonding": 3, "is_polar": false, "nearest_neighbours_Å": {"Si–Si": 2.34, "Au–Si": 2.42, "Ca–Si": 3.22, "La–Si": 3.27}, "neighbours": {"Ca": "10 Si (6 at 3.22 and 4 at 3.30 Å) and 2 Au at 3.23 Å", "La": "8 Si (4 at 3.27 and 4 at 3.28 Å) and 4 Au at 3.29 Å", "Au": "3 Si (2 at 2.42 and 1 at 2.46 Å), 2 Ca at 3.23 Å and 4 La at 3.29 Å", "Si1": "2 Si at 2.36 Å, 1 Au at 2.46 Å, 2 Ca at 3.22 Å and 4 La at 3.28 Å", "Si2": "2 Si at 2.34 and 2.36 Å, 1 Au at 2.42 Å, 4 Ca (2 at 3.22 and 2 at 3.30 Å) and 2 La at 3.27 Å"}, "lowest_mixture_of_other_formulas": [{"formula": "Ca2AuSi3", "space_group": "Fmmm", "share_of_atoms": 0.5, "formation_energy_eV_per_atom": -0.688, "structure_is_by_analogy": true}, {"formula": "La2AuSi3", "space_group": "Fmmm", "share_of_atoms": 0.5, "formation_energy_eV_per_atom": -0.906, "structure_is_from": "Alexandria"}], "energy_above_that_mixture_meV_per_atom": 36}, "structure": {"cell": {"a": 8.33, "b": 8.891, "c": 14.271}, "sites": [["Ca", "8h", 0, 0.248, 0], ["La", "8f", 0.25, 0.25, 0.25], ["Au", "8i", 0, 0, 0.3372], ["Si", "8i", 0, 0, 0.1645], ["Si", "16n", 0.245, 0, 0.082]], "relaxed_in": "r²SCAN", "before_relaxation": {"source": "a calculated one from the Open Quantum Materials Database", "space_group": "Fmmm", "cell": {"a": 8.382, "b": 8.808, "c": 14.33}, "sites": [["Ca", "8h", 0, 0.2469, 0], ["La", "8f", 0.25, 0.25, 0.25], ["Au", "8i", 0, 0, 0.3379], ["Si", "8i", 0, 0, 0.1646], ["Si", "16n", 0.2442, 0, 0.0819]]}}, "notes_on_the_results": {"notes": ["The crystal lies 41 meV per atom above another structure of this formula, one from OQMD in space group Fmmm too but with its atoms arranged differently. That structure has a formation energy of −0.802 eV per atom and 21.9 Å³ per atom, and is listed with 12 atoms in its primitive cell. On its own mesh of k-points, that structure's gap is zero in r²SCAN.", "No lower state came from starting with parallel or opposed spins."]}, "run_times": {"relaxation_and_ground_state": ["The learned potential PET-MAD, first guess at the structure, which DFT may not use (12 atoms): 13 s on 4 vCPUs (AMD EPYC).", "Our DFT code, r²SCAN single point, 7 runs (12 atoms): from 14 s (144 k-points, light settings) to 43 s (147 k-points, spin-polarised, light settings) on 4 vCPUs (Intel Xeon), summing to 3.2 min.", "Our DFT code, r²SCAN single point, 5 runs: from 15 s (12 atoms, 360 k-points) to 32 s (24 atoms, 72 k-points, spin-polarised, light settings) on 16 vCPUs (Intel Xeon), summing to 2.0 min.", "Our DFT code, r²SCAN relaxation (12 atoms, 147 k-points, 5 steps): 12 s on 16 vCPUs (Intel Xeon).", "Our DFT code, r²SCAN single point with band energies (12 atoms, 192 k-points, bands at 160 k-points): 21 s on 16 vCPUs (Intel Xeon).", "Our DFT code, r²SCAN single point with density of states (12 atoms, 75 k-points, 600-point k-mesh for the density of states): 7 s on 16 vCPUs (AMD EPYC).", "Our DFT code, r²SCAN+SOC single point with density of states (12 atoms, 75 k-points, 600-point k-mesh for the density of states): 30 s on 16 vCPUs (Intel Xeon).", "Together these used 64 vCPU-minutes."]}}